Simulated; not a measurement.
{"material": "amorphous SiO₂/largely crystalline HfO₂ with an oxide layer of Dy, at 3.6×10¹⁴ cations/cm²", "family": "thinner and thicker dipole layers between amorphous silica and largely crystalline hafnia", "design": {"dopant": "Dy", "codopant": null, "share": 50, "cations": 4}, "added_cations_1e14_per_cm2": {"Dy": 3.63}, "method": "Learned potentials made this structure. NEP89 quenched the two films, and PET-MAD relaxed them, and then, with every mass set to 25 u, melted the middle of the stack at 5000 K, held it at 3200 K for 4.5 ps, cooled it to 1400 K in 9 ps and then to 100 K, and relaxed it. r²SCAN in our DFT code at 500 eV (PAW, Γ point, dipole correction) then relaxed it for up to 12 steps, towards 0.12 eV/Å. Atoms tagged 0 stayed where the potentials put them, and those tagged 2 moved as one body. The undoped stacks' and crystalline oxides' values were calculated beforehand in our DFT code, with the same PAW files. A threshold shift is the vacuum step of a blank, which is the same stack with a layer of HfO₂, less this stack's. The learned potential is poor for open 4f shells, so it melted Y in place of Dy, and only the DFT relaxation tells the two apart. There Dy is trivalent, with its 4f electrons held in the core, so their levels are left out of the gap. The blank's layer has as many cations as this one. What HSE06 adds to the blank is taken from a blank with eight. No cell was tested for whether bonds still join the silica to the hafnia.", "check_against_measurements": "At this dose the method failed its check. With La, Al and Y, mean shifts from the blank were 0.165 V off, where predicting no shift gives 0.166, though the three came out in the measured order. From the stack with no layer, which wasn't the check's zero, they were 0.05 V off. The measured values were interpolated or scaled from other doses, and the other elements and quantities are unchecked at this one. Measured with Dy alone, in other stacks: about −0.25 V from a 1 nm cap, of which an unknown share reached the interface (Van Elshocht et al., Journal of Vacuum Science and Technology B 27, 209, 2009).", "limits": "There is no silicon channel, gate metal or fixed charge, and the layer was put at the interface by hand. The potentials have no explicit long-range electrostatics. PET-MAD's energies favour large dipoles more than r²SCAN's do, so it probably exaggerates differences between layers. The slab's free faces can set its gap. The melt's height is fixed by an assumed volume for each oxide, which the added thickness mostly repeats.", "note": "This is one small glass. Its step scatters from glass to glass by 0.6 to 1.2 V, depending on the layer, so only the mean of many is a prediction. A state's shares are as our DFT code divides it among the atoms, and another division would give other shares.", "caution": "Some of these results are doubtful; see the notes after them.", "zero_of_the_shifts": "The blank only adds HfO₂ to HfO₂, which should shift nothing, yet its vacuum step lies 0.21 ± 0.05 V from that of the stack with no layer, for an unknown cause. So the zero of these shifts is unsure by about that much, and those from the blank were mostly more negative than the measured ones. This layer's mean shift is negative from the blank and positive from the stack with no layer, so the calculation doesn't show which way it moves a threshold.", "threshold_shift_of_all_cells_V": {"mean": -0.096, "standard_error": 0.072, "cells": 127, "mean_from_the_stack_with_no_layer": 0.116}, "r2SCAN": {"vacuum_step_hafnia_less_silica_eV": -1.456, "slab_gap_eV": 3.935, "highest_filled_state_shares": {"Si": 0.01, "O": 0.93, "Hf": 0.05, "Dy": 0.02}, "lowest_empty_state_shares": {"Si": 0.0, "O": 0.39, "Hf": 0.6, "Dy": 0.0}, "threshold_shift_V": -0.2, "largest_force_left_eV_per_angstrom": 0.683, "dopants": {"Dy": {"effective_coordination_number": 5.16, "oxygen_bond_angstrom": 2.267, "share_of_its_oxygens_on_Si": 0.44, "share_of_its_oxygens_on_Hf": 0.61}}, "Si_O_Si_bridges": 42, "oxygens_on_one_Si": 12, "O_O_bonds": 0}, "structure_from_the_learned_potentials": {"cell_angstrom": [10.5, 10.5, 28.0], "elements": "Si O O Si O O Si O O O O O O O O O O O Si Si O Si O O O O Si Si O O Si O O Si Si O Si O Si Si O O O O Si Si O O O O O O O Si Si O O O Si Si Si O O Si O O O Si O O O Si O O O O Hf O O O O Hf O O O O Hf O O O O O O Hf O Hf O O Hf O O O O Hf Hf Hf Hf Hf O Hf Hf Hf Hf O Hf Hf Hf O Hf O O O O Hf O Hf O O O O O O O O O O Hf O O Hf O Hf O O O O Dy Dy Dy Dy O O O O", "tags": "0010011010001101100100001001101110110010011110000110110111001001011101011112112111121122221212222122122211212111212211221112211122121222112221121111111111", "positions_angstrom": [[9.808, 4.388, 6.165], [6.827, 3.411, 7.959], [9.732, 6.408, 12.163], [0.954, 9.727, 6.613], [6.502, 7.398, 5.617], [4.845, 6.642, 10.093], [2.964, 4.461, 9.303], [2.878, 5.903, 8.521], [8.586, 7.42, 9.962], [0.759, 0.532, 5.627], [5.803, 4.938, 6.169], [9.678, 7.114, 7.621], [4.888, 5.525, 12.713], [5.502, 1.773, 12.622], [9.866, 4.404, 7.78], [2.249, 5.474, 14.629], [8.512, 3.716, 12.649], [4.779, 7.23, 7.454], [6.358, 0.833, 6.601], [9.226, 0.381, 11.365], [8.28, 4.0, 5.771], [10.03, 7.358, 6.057], [0.396, 3.266, 5.672], [7.738, 0.859, 7.499], [5.989, 4.375, 10.525], [0.888, 8.255, 5.931], [6.811, 3.658, 6.362], [9.986, 6.911, 10.663], [2.382, 9.707, 11.558], [4.859, 0.7, 7.317], [0.067, 4.317, 9.195], [0.59, 8.094, 10.566], [7.62, 0.41, 11.848], [3.263, 0.778, 7.751], [5.826, 3.321, 9.283], [3.314, 4.701, 10.87], [3.914, 7.117, 8.797], [10.159, 9.804, 7.635], [6.03, 0.955, 11.358], [6.037, 6.415, 6.812], [4.265, 3.652, 8.778], [1.015, 5.556, 17.02], [6.121, 1.86, 9.98], [1.565, 3.689, 9.113], [4.81, 5.375, 11.116], [0.844, 1.93, 6.477], [7.196, 6.24, 7.971], [6.655, 10.052, 5.62], [10.175, 5.834, 5.491], [9.62, 3.528, 10.233], [0.223, 5.78, 9.799], [2.39, 1.992, 7.04], [10.142, 9.765, 12.186], [3.517, 9.884, 10.353], [7.415, 8.677, 6.014], [10.039, 1.687, 11.9], [0.604, 4.029, 12.55], [3.193, 0.68, 9.384], [9.21, 0.554, 8.146], [8.287, 7.394, 8.389], [9.843, 3.302, 11.813], [6.299, 2.237, 5.756], [8.869, 8.301, 5.37], [1.034, 8.812, 11.944], [10.222, 1.77, 7.677], [7.091, 3.031, 14.712], [3.446, 8.569, 9.375], [8.593, 3.481, 14.269], [7.6, 8.695, 7.656], [9.152, 0.349, 9.753], [2.43, 9.941, 7.281], [9.751, 9.605, 17.342], [9.473, 2.13, 14.528], [1.504, 0.605, 16.708], [6.162, 5.525, 18.832], [6.225, 9.122, 22.619], [6.32, 4.32, 16.915], [2.663, 0.393, 18.996], [2.727, 9.124, 22.621], [6.202, 2.882, 18.667], [8.072, 3.312, 17.023], [1.059, 1.773, 18.386], [5.003, 10.197, 11.003], [4.471, 6.719, 20.617], [9.683, 10.118, 15.816], [4.661, 3.122, 16.692], [4.47, 2.721, 22.193], [9.723, 6.683, 22.578], [0.973, 9.443, 20.808], [2.723, 3.869, 22.631], [0.565, 8.625, 17.609], [6.221, 1.428, 22.564], [0.77, 3.066, 16.565], [2.724, 0.058, 21.088], [0.966, 1.473, 20.608], [6.225, 0.059, 21.091], [4.469, 1.468, 20.607], [6.544, 9.416, 15.249], [9.725, 0.063, 21.094], [9.725, 9.126, 22.626], [9.717, 5.888, 18.894], [4.474, 9.441, 20.802], [7.974, 1.472, 20.612], [4.475, 7.975, 22.198], [9.745, 4.466, 17.223], [7.932, 1.856, 18.482], [0.971, 2.721, 22.198], [2.685, 4.081, 16.43], [6.218, 3.87, 22.621], [1.152, 6.823, 18.527], [7.768, 6.929, 18.478], [0.509, 5.738, 13.6], [7.976, 7.975, 22.198], [8.401, 8.724, 17.742], [6.222, 5.309, 21.097], [2.722, 5.31, 21.103], [4.353, 6.682, 18.518], [9.545, 4.728, 14.896], [0.974, 7.977, 22.203], [9.721, 1.43, 22.568], [2.727, 2.912, 18.279], [9.848, 2.955, 18.707], [7.513, 0.797, 16.837], [9.723, 5.313, 21.104], [7.977, 6.721, 20.616], [2.71, 9.572, 17.214], [9.793, 0.291, 18.566], [6.29, 0.332, 19.009], [7.974, 4.195, 20.811], [7.978, 9.444, 20.805], [4.467, 0.191, 17.116], [2.724, 6.682, 22.574], [5.943, 7.937, 18.097], [2.719, 1.428, 22.559], [0.973, 4.196, 20.816], [6.227, 6.679, 22.568], [6.278, 9.714, 17.14], [3.902, 5.76, 16.842], [4.469, 4.192, 20.806], [7.972, 2.723, 22.198], [9.721, 3.872, 22.63], [4.496, 1.78, 18.422], [2.68, 5.567, 19.088], [0.969, 6.724, 20.62], [8.027, 5.787, 16.946], [5.658, 5.18, 15.221], [1.042, 1.66, 14.887], [4.064, 6.7, 14.725], [5.028, 3.45, 13.922], [7.922, 0.456, 14.727], [2.876, 2.863, 14.808], [1.313, 7.722, 13.12], [2.872, 8.064, 18.577], [3.404, 8.474, 15.782]]}, "structure_after_r2SCAN": {"cell_angstrom": [10.5, 10.5, 28.0], "elements": "Si O O Si O O Si O O O O O O O O O O O Si Si O Si O O O O Si Si O O Si O O Si Si O Si O Si Si O O O O Si Si O O O O O O O Si Si O O O Si Si Si O O Si O O O Si O O O Si O O O O Hf O O O O Hf O O O O Hf O O O O O O Hf O Hf O O Hf O O O O Hf Hf Hf Hf Hf O Hf Hf Hf Hf O Hf Hf Hf O Hf O O O O Hf O Hf O O O O O O O O O O Hf O O Hf O Hf O O O O Dy Dy Dy Dy O O O O", "tags": "0010011010001101100100001001101110110010011110000110110111001001011101011112112111121122221212222122122211212111212211221112211122121222112221121111111111", "positions_angstrom": [[9.808, 4.388, 6.165], [6.827, 3.411, 7.959], [9.727, 6.602, 12.201], [0.954, 9.727, 6.613], [6.502, 7.398, 5.617], [4.912, 6.675, 10.006], [2.962, 4.459, 9.278], [2.878, 5.903, 8.521], [8.611, 7.457, 9.949], [0.759, 0.532, 5.627], [5.803, 4.938, 6.169], [9.678, 7.114, 7.621], [4.77, 5.752, 12.57], [5.4, 1.762, 12.544], [9.866, 4.404, 7.78], [2.166, 5.706, 14.326], [8.228, 3.991, 12.342], [4.779, 7.23, 7.454], [6.358, 0.833, 6.601], [9.169, 0.525, 11.363], [8.28, 4.0, 5.771], [10.03, 7.358, 6.057], [0.396, 3.266, 5.672], [7.738, 0.859, 7.499], [5.975, 4.384, 10.507], [0.888, 8.255, 5.931], [6.811, 3.658, 6.362], [10.004, 6.995, 10.679], [2.376, 9.792, 11.535], [4.859, 0.7, 7.317], [0.074, 4.373, 9.194], [0.613, 8.168, 10.599], [7.555, 0.493, 11.792], [3.263, 0.778, 7.751], [5.819, 3.332, 9.266], [3.33, 4.708, 10.837], [3.914, 7.117, 8.797], [10.159, 9.804, 7.635], [5.948, 0.956, 11.289], [6.037, 6.415, 6.812], [4.265, 3.652, 8.778], [0.177, 6.399, 16.108], [6.056, 1.856, 9.925], [1.556, 3.714, 9.098], [4.818, 5.438, 11.028], [0.844, 1.93, 6.477], [7.196, 6.24, 7.971], [6.655, 10.052, 5.62], [10.175, 5.834, 5.491], [9.654, 3.559, 10.226], [0.219, 5.827, 9.837], [2.39, 1.992, 7.04], [10.152, 9.954, 12.111], [3.493, 9.887, 10.322], [7.415, 8.677, 6.014], [9.854, 1.864, 12.033], [0.295, 4.177, 12.782], [3.181, 0.693, 9.374], [9.21, 0.554, 8.146], [8.287, 7.394, 8.389], [9.662, 3.509, 11.826], [6.299, 2.237, 5.756], [8.869, 8.301, 5.37], [0.994, 8.973, 11.947], [10.222, 1.77, 7.677], [6.615, 3.295, 14.224], [3.399, 8.552, 9.383], [8.094, 3.867, 13.973], [7.6, 8.695, 7.656], [9.161, 0.471, 9.759], [2.43, 9.941, 7.281], [9.198, 10.11, 16.758], [8.963, 2.591, 14.429], [0.965, 1.06, 16.224], [5.587, 6.109, 18.421], [5.642, 9.672, 22.084], [5.743, 4.882, 16.686], [2.096, 0.846, 18.476], [2.143, 9.675, 22.086], [5.676, 3.387, 18.27], [7.487, 3.817, 16.566], [0.507, 2.277, 17.844], [4.992, 10.158, 10.935], [3.888, 7.269, 20.082], [9.108, 10.534, 15.227], [4.271, 3.441, 16.195], [3.886, 3.272, 21.658], [9.14, 7.233, 22.043], [0.39, 9.994, 20.273], [2.14, 4.42, 22.096], [0.044, 9.179, 17.059], [5.637, 1.979, 22.029], [0.378, 3.665, 16.127], [2.14, 0.609, 20.553], [0.382, 2.024, 20.073], [5.642, 0.61, 20.556], [3.886, 2.019, 20.072], [5.971, 9.802, 14.742], [9.141, 0.613, 20.559], [9.142, 9.677, 22.091], [9.195, 6.347, 18.39], [3.891, 9.992, 20.267], [7.39, 2.023, 20.077], [3.892, 8.526, 21.663], [9.164, 4.968, 16.729], [7.404, 2.318, 17.936], [0.387, 3.271, 21.663], [2.376, 4.344, 15.987], [5.635, 4.42, 22.086], [0.52, 7.335, 17.942], [7.212, 7.497, 18.004], [0.25, 6.112, 13.839], [7.393, 8.526, 21.663], [7.885, 9.224, 17.236], [5.638, 5.86, 20.562], [2.139, 5.861, 20.568], [3.739, 7.336, 17.937], [8.925, 5.158, 14.6], [0.391, 8.528, 21.668], [9.138, 1.981, 22.034], [2.271, 3.328, 17.858], [9.312, 3.428, 18.168], [6.884, 1.246, 16.339], [9.14, 5.863, 20.569], [7.393, 7.272, 20.081], [2.17, 10.048, 16.875], [9.242, 0.814, 17.977], [5.676, 0.833, 18.481], [7.391, 4.746, 20.276], [7.394, 9.994, 20.27], [3.879, 0.669, 16.586], [2.14, 7.232, 22.039], [5.442, 8.467, 17.676], [2.136, 1.978, 22.024], [0.389, 4.747, 20.281], [5.643, 7.23, 22.034], [5.658, 10.146, 16.594], [3.634, 5.964, 16.524], [3.885, 4.743, 20.271], [7.388, 3.274, 21.663], [9.137, 4.422, 22.095], [4.042, 2.214, 17.937], [2.02, 6.096, 18.444], [0.386, 7.274, 20.085], [7.416, 6.275, 16.541], [5.325, 5.498, 14.891], [0.519, 2.075, 14.357], [3.914, 7.024, 14.457], [4.603, 3.674, 13.672], [7.31, 0.954, 14.217], [2.48, 3.067, 14.45], [1.214, 8.022, 13.241], [2.168, 8.615, 18.3], [3.382, 8.627, 15.979]]}, "notes_on_the_results": {"known_limit": "Where our DFT code holds a lanthanide's 4f shell in the core, it uses pslibrary's PAW files with an added f projector. That projector was set by agreement with VASP, so a repeat in VASP isn't wholly independent. "}, "run_times": ["melt and quench of 2 cells with the learned potential PET-MAD, 64 runs (154 atoms): 2,453 to 8,651 s each on 4 vCPUs (AMD EPYC, Intel Xeon).", "r²SCAN relaxation in our DFT code, 128 runs (154 atoms): 119 to 1,497 s each on 16 vCPUs (AMD EPYC, Intel Xeon).", "HSE06 single point in our DFT code, 4 runs (154 atoms): 420 to 805 s each on 16 vCPUs (AMD EPYC, Intel Xeon)."]}